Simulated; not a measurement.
{"formula": "BeSn2F6", "space_group": "C2/c", "property": "refractive index and optical absorption", "method": {"name": "r²SCAN+rVV10 by independent particles, moved to HSE06's gap, without excitons, local fields, phonons or spin–orbit coupling", "program": "dft", "known_error": "In our tests on 54 crystals with direct gaps over 1.2 eV, it missed the refractive index measured below the gap by 3% on average, while Abbe numbers were about a quarter too high, and absorption near the edge was often only half the measured."}, "notes": ["Local fields would lower the index and the absorption most for light polarised perpendicular to its layers. In our tests on four layered semiconductors, that index less the one within the layers was 0.2 to 0.6 too high, so a large birefringence may be half the real one, and a small one many times too small or of the wrong sign.", "The onsets rest on HSE06's gap, which is too narrow in such halides, and leave out excitons, which lower a real edge and so take back part of that error. In our tests on five, that gap lay from 1.5 eV under the measured edge of absorption to 0.3 above it.", "Coordinates of k are in the reciprocal axes of the conventional cell.", "The remaining notes are on the crystal's structure and ground state.", "The gap of a halide in r²SCAN+rVV10 is typically 25 to 35% too narrow, by our tests."], "caution": "Some of these results are doubtful; see the notes after them.", "values": {"refractive_index_at_long_wavelengths": 1.71, "electronic_permittivity": 2.91, "refractive_index_at_589_nm": 1.74, "refractive_index_at_589_nm_by_polarisation": {"at 51° from a": 1.72, "along b": 1.75, "at 11° from c": 1.75}, "birefringence_at_long_wavelengths": 0.03, "birefringence_at_589_nm": 0.036, "abbe_number": 28, "onset_of_direct_absorption_at_1_per_μm_eV": 5.36, "onset_above_band_gap_eV": 0.11, "onset_of_direct_absorption_at_10_per_μm_eV": 5.41, "direct_absorption_at_589_nm_per_μm": 0, "efficiency_of_an_ideal_solar_cell_0.5_μm_thick_by_direct_absorption_percent": 0.0}, "structure": {"cell": {"a": 12.368, "b": 6.789, "c": 8.216, "beta": 129.12}, "sites": [["Be", "4e", 0, 0.0843, 0.25], ["Sn", "8f", 0.146, 0.352, 0.7159], ["F", "8f", 0.1006, 0.2225, 0.4418], ["F", "8f", 0.0703, 0.3802, 0.9699], ["F", "8f", 0.0929, 0.0452, 0.7283]], "relaxed_in": "r²SCAN+rVV10", "starting_structure": "a calculated one from the Alexandria database"}, "ground_state": {"method": "r²SCAN+rVV10", "program": "dft", "energy_above_hull_meV_per_atom": 10, "magnetic_order": "none"}, "notes_on_the_results": {"notes": ["Every transition is moved up by 0.73 eV, which makes the least direct gap 5.36 eV, as in HSE06. The band gap in HSE06 is 5.25 eV, and without phonons nothing is absorbed between the two.", "The transition across r²SCAN+rVV10's least direct gap, at a point near k = (0.43, 0.06, −0.36), is allowed: its Kane energy 2|p|²/m is 1.33 eV, as a mean over polarisations. Another strong transition lies only 0.10 eV higher, and isn't counted.", "The polarisations' onsets lie close together: their spread, from where one reaches 1 per μm to where all do, is 0.04 eV.", "Up to 12 eV, the mean ε₂, smoothed by 0.1 eV, has peaks of 3.7 at 5.7 eV, 4.2 at 6.5 eV and 3.2 at 8.7 eV.", "The remaining notes are on the crystal's structure and ground state.", "The crystal's relaxation moved far from the starting structure."]}, "run_times": {"this_property": ["HSE06 single point with band energies (18 atoms, 3×3×3 k-mesh, bands at 10 k-points): 22 s on 16 vCPUs (Intel Xeon).", "r²SCAN+rVV10 single point with independent-particle optics (18 atoms, 72 k-points, 36-point k-mesh for the optics, 129 bands, k·p interpolation between the k-points): 87 s on 4 vCPUs (Intel Xeon).", "r²SCAN+rVV10 single point with independent-particle optics (18 atoms, 72 k-points, 1 k-point for the optics, 36 empty bands): 48 s on 4 vCPUs (Intel Xeon).", "Together these used 15 vCPU-minutes."]}}